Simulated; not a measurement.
{"series": "XPS lines: the dangling bonds of one stack, in a stack of SiO₂ on strained Si₀.₇₅Ge₀.₂₅(001)", "what_changes": "its site. The atom with the hole differs too, as each member says", "about": "These values are gathered from the members' own records, and the series may have further members that aren't given here. A pair of members is compared in the methods that have both. The methods disagree on it if two put it in opposite orders, each by more than any stated margin, and it's otherwise too close to tell if one is within that margin. Signs are counted likewise. A percentage is null where the mean size is within the margin. Agreement between methods doesn't show that they're right.", "quantities": [{"quantity": "the change that the defect makes in an atom's O 1s binding energy, in eV, with the defect in charge −1", "methods_and_checks": ["XPS binding energies by ΔSCF in VASP 6.6.1, with plane waves to 420 eV and PAW potentials, in the screened hybrid HSE06, the meta-GGA r²SCAN and the GGA PBEsol, each self-consistent. A binding energy is the total energy with one core electron taken from one atom, less the ground state's, with the atoms held. The valence electrons relax about the hole. The hole is spherical and has no spin, and the other core electrons are frozen, so there are no multiplets, spin–orbit splittings, satellites or widths. The structures were relaxed beforehand in our DFT code's HSE06. The runs have the one k-point (¼, ¼, ¼). The electron leaves the cell, and the hole's periodic images are removed by this study's own solution of Komsa and Pasquarello's model, with the layers' calculated optical permittivities. That leaves a lone hole at its nearest interface, with the thick layer on each side going on for ever, and with any layer of under 8.5 Å between them as it is. No layer has free carriers. The defect has the lowest form that a search found near its site, from starts that were built by rule or proposed by learned potentials. It's named as it was built, and its bonds show what it became. Only a few of the added and near atoms have a hole. Most near ones were picked for a bond to an added atom or for the largest change of their potential in our DFT code, so they aren't typical. Each charge has the spin that a search for lower electronic states found in our DFT code, and keeps it with the hole. Of the charges that stayed at the defect, those given are up to three that HSE06 has lowest as the Fermi level crosses the gap of Si₀.₇₅Ge₀.₂₅, with the one at its top, and the neutral one of a bare O vacancy. None under −4 was tried, and those over +4 only for some impurities and added protons. The defect's own images are removed by that model too, with static permittivities, and its cell is lined up with the clean stack at the far atoms. Each binding energy is calculated as a difference from the same line in a gas, and put on an absolute scale by the measured O 1s at 539.9 eV in H₂O (as given in Huang, J. Chem. Theory Comput., 20, 7990, 2024). A shift uses no measured value. The valence edge of Si₀.₇₅Ge₀.₂₅ is its bulk's, at the layer's middle in the clean stack, in each functional's own bands, and a crystal's includes spin–orbit coupling. Its distance from this cell's last filled level is our DFT code's, with r²SCAN's for PBEsol. A measurement from the Fermi level is higher by that level's height over the edge. Against measurements, this study's HSE06 values (r²SCAN's at metals) were off on average by 0.32 eV (28.4%) in 55 shifts of atoms at interfaces or defects (with the right sign in 50 of the 51 of 0.3 eV or more), 0.33 eV (12.1%) in 16 shifts between layers (with the right sign in 16 of the 16 of 0.3 eV or more) and 0.42 eV (42% of a typical shift of 1 eV) in 38 lines counted from another element's or from a metal's Fermi level. Our marks are 25% with nine right signs in ten for each of the first two groups, and 0.5 eV for the third. By those, the first misses. Without GeO₂'s values, whose miss led us to change Ge's PAW file, the first group was 0.29 eV (26.6%) off, and the first misses. 49 more measured values have no calculated one. A measured peak's assignment to a bonding is itself often inferred, and some were measured on another shell, as Ga's and Ge's 3d. Of the shifts in the first two groups, O's 12 were 0.50 eV (32.1%) off. As a test of the frozen core, HSE06's shifts between gas molecules were set against all-electron ΔSCF in PySCF: O 1s was, on average over 15 shifts, 0.02 eV (1%) off. Each value is one atom's, in one small model, and atoms of one bonding differ by a few tenths of an eV in a glass. The core is frozen but for the hole."], "members": [{"member": "a dangling bond on O, backed by one Si (built at H115), 5.5 Å into the amorphous SiO₂ from interface 1: O114, 0.0 Å from the defect's centre, with bonds to one Si", "HSE06": -5.26, "r²SCAN": -5.2, "PBEsol": -4.96}, {"member": "a dangling bond on Si, backed by three Si (built at H110), 0.5 Å into the Si₀.₇₅Ge₀.₂₅ from interface 2: O185, 3.3 Å from the defect's centre, with bonds to two Si", "HSE06": -0.58, "r²SCAN": -0.55, "PBEsol": -0.47}, {"member": "a dangling bond on Si, backed by two Si and one Ge (a centre of the Pb family) (built at H106), 0.7 Å into the Si₀.₇₅Ge₀.₂₅ from interface 1: O174, 3.1 Å from the defect's centre, with bonds to two Si", "HSE06": -0.69, "r²SCAN": -0.67, "PBEsol": -0.58}, {"member": "a dangling bond on Si, backed by two Si and one Ge (a model of the Pb1 centre) (built at H109), 0.7 Å into the Si₀.₇₅Ge₀.₂₅ from interface 1: O197, 3.2 Å from the defect's centre, with bonds to two Si", "HSE06": -0.74, "r²SCAN": -0.72, "PBEsol": -0.63}], "agreement": {"margin": 0.1, "all methods": {"on_each_member's_sign": {"agree": 4, "disagree": 0}, "on_each_pair's_order": {"agree": 5, "disagree": 0, "too_close_to_tell": 1}}, "r²SCAN against HSE06": {"on_each_member's_sign": {"agree": 4, "disagree": 0}, "on_each_pair's_order": {"agree": 5, "disagree": 0, "too_close_to_tell": 1}, "mean_difference": 0.0325, "mean_absolute_difference_as_percent_of_the_mean_size": 1.8, "mean_absolute_difference_in_changes_between_members_as_percent_of_their_mean_size": 0.9}, "PBEsol against HSE06": {"on_each_member's_sign": {"agree": 4, "disagree": 0}, "on_each_pair's_order": {"agree": 5, "disagree": 0, "too_close_to_tell": 1}, "mean_difference": 0.157, "mean_absolute_difference_as_percent_of_the_mean_size": 8.7, "mean_absolute_difference_in_changes_between_members_as_percent_of_their_mean_size": 4.0}}}, {"quantity": "the change that the defect makes in an atom's Si 2p binding energy, in eV, with the defect in charge −1", "methods_and_checks": ["XPS binding energies by ΔSCF in VASP 6.6.1, with plane waves to 420 eV and PAW potentials, in the screened hybrid HSE06, the meta-GGA r²SCAN and the GGA PBEsol, each self-consistent. A binding energy is the total energy with one core electron taken from one atom, less the ground state's, with the atoms held. The valence electrons relax about the hole. The hole is spherical and has no spin, and the other core electrons are frozen, so there are no multiplets, spin–orbit splittings, satellites or widths. The structures were relaxed beforehand in our DFT code's HSE06. The runs have the one k-point (¼, ¼, ¼). The electron leaves the cell, and the hole's periodic images are removed by this study's own solution of Komsa and Pasquarello's model, with the layers' calculated optical permittivities. That leaves a lone hole at its nearest interface, with the thick layer on each side going on for ever, and with any layer of under 8.5 Å between them as it is. No layer has free carriers. The defect has the lowest form that a search found near its site, from starts that were built by rule or proposed by learned potentials. It's named as it was built, and its bonds show what it became. Only a few of the added and near atoms have a hole. Most near ones were picked for a bond to an added atom or for the largest change of their potential in our DFT code, so they aren't typical. Each charge has the spin that a search for lower electronic states found in our DFT code, and keeps it with the hole. Of the charges that stayed at the defect, those given are up to three that HSE06 has lowest as the Fermi level crosses the gap of Si₀.₇₅Ge₀.₂₅, with the one at its top, and the neutral one of a bare O vacancy. None under −4 was tried, and those over +4 only for some impurities and added protons. The defect's own images are removed by that model too, with static permittivities, and its cell is lined up with the clean stack at the far atoms. Each binding energy is calculated as a difference from the same line in a gas, and put on an absolute scale by the measured Si 2p at 107.3 eV in SiH₄ (as given in Ozaki, arXiv:1607.05544, 2016). A shift uses no measured value. The valence edge of Si₀.₇₅Ge₀.₂₅ is its bulk's, at the layer's middle in the clean stack, in each functional's own bands, and a crystal's includes spin–orbit coupling. Its distance from this cell's last filled level is our DFT code's, with r²SCAN's for PBEsol. A measurement from the Fermi level is higher by that level's height over the edge. Against measurements, this study's HSE06 values (r²SCAN's at metals) were off on average by 0.32 eV (28.4%) in 55 shifts of atoms at interfaces or defects (with the right sign in 50 of the 51 of 0.3 eV or more), 0.33 eV (12.1%) in 16 shifts between layers (with the right sign in 16 of the 16 of 0.3 eV or more) and 0.42 eV (42% of a typical shift of 1 eV) in 38 lines counted from another element's or from a metal's Fermi level. Our marks are 25% with nine right signs in ten for each of the first two groups, and 0.5 eV for the third. By those, the first misses. Without GeO₂'s values, whose miss led us to change Ge's PAW file, the first group was 0.29 eV (26.6%) off, and the first misses. 49 more measured values have no calculated one. A measured peak's assignment to a bonding is itself often inferred, and some were measured on another shell, as Ga's and Ge's 3d. Of the shifts in the first two groups, Si's 36 were 0.20 eV (10.8%) off. As a test of the frozen core, HSE06's shifts between gas molecules were set against all-electron ΔSCF in PySCF: Si 2p was, on average over 5 shifts, 0.26 eV (12%) too large. Each value is one atom's, in one small model, and atoms of one bonding differ by a few tenths of an eV in a glass. The core is frozen but for the hole."], "members": [{"member": "a dangling bond on O, backed by one Si (built at H115), 5.5 Å into the amorphous SiO₂ from interface 1: Si124, 1.5 Å from the defect's centre, with bonds to four O", "HSE06": -2.73, "r²SCAN": -2.7, "PBEsol": -2.6}, {"member": "a dangling bond on Si, backed by three Si (built at H110), 0.5 Å into the Si₀.₇₅Ge₀.₂₅ from interface 2: Si7, 0.0 Å from the defect's centre, with bonds to three Si", "HSE06": -1.54, "r²SCAN": -1.51, "PBEsol": -1.25}, {"member": "a dangling bond on Si, backed by two Si and one Ge (a centre of the Pb family) (built at H106), 0.7 Å into the Si₀.₇₅Ge₀.₂₅ from interface 1: Si100, 0.0 Å from the defect's centre, with bonds to two Si and one Ge", "HSE06": -1.48, "r²SCAN": -1.46, "PBEsol": -1.24}, {"member": "a dangling bond on Si, backed by two Si and one Ge (a model of the Pb1 centre) (built at H109), 0.7 Å into the Si₀.₇₅Ge₀.₂₅ from interface 1: Si102, 0.0 Å from the defect's centre, with bonds to two Si and one Ge", "HSE06": -1.59, "r²SCAN": -1.57, "PBEsol": -1.32}], "agreement": {"margin": 0.1, "all methods": {"on_each_member's_sign": {"agree": 4, "disagree": 0}, "on_each_pair's_order": {"agree": 3, "disagree": 0, "too_close_to_tell": 3}}, "r²SCAN against HSE06": {"on_each_member's_sign": {"agree": 4, "disagree": 0}, "on_each_pair's_order": {"agree": 4, "disagree": 0, "too_close_to_tell": 2}, "mean_difference": 0.025, "mean_absolute_difference_as_percent_of_the_mean_size": 1.4, "mean_absolute_difference_in_changes_between_members_as_percent_of_their_mean_size": 1.1}, "PBEsol against HSE06": {"on_each_member's_sign": {"agree": 4, "disagree": 0}, "on_each_pair's_order": {"agree": 3, "disagree": 0, "too_close_to_tell": 3}, "mean_difference": 0.232, "mean_absolute_difference_as_percent_of_the_mean_size": 12.7, "mean_absolute_difference_in_changes_between_members_as_percent_of_their_mean_size": 13.4}}}, {"quantity": "the change that the defect makes in an atom's O 1s binding energy, in eV, with the defect in charge 0", "methods_and_checks": ["XPS binding energies by ΔSCF in VASP 6.6.1, with plane waves to 420 eV and PAW potentials, in the screened hybrid HSE06, the meta-GGA r²SCAN and the GGA PBEsol, each self-consistent. A binding energy is the total energy with one core electron taken from one atom, less the ground state's, with the atoms held. The valence electrons relax about the hole. The hole is spherical and has no spin, and the other core electrons are frozen, so there are no multiplets, spin–orbit splittings, satellites or widths. The structures were relaxed beforehand in our DFT code's HSE06. The runs have the one k-point (¼, ¼, ¼). The electron leaves the cell, and the hole's periodic images are removed by this study's own solution of Komsa and Pasquarello's model, with the layers' calculated optical permittivities. That leaves a lone hole at its nearest interface, with the thick layer on each side going on for ever, and with any layer of under 8.5 Å between them as it is. No layer has free carriers. The defect has the lowest form that a search found near its site, from starts that were built by rule or proposed by learned potentials. It's named as it was built, and its bonds show what it became. Only a few of the added and near atoms have a hole. Most near ones were picked for a bond to an added atom or for the largest change of their potential in our DFT code, so they aren't typical. Each charge has the spin that a search for lower electronic states found in our DFT code, and keeps it with the hole. Of the charges that stayed at the defect, those given are up to three that HSE06 has lowest as the Fermi level crosses the gap of Si₀.₇₅Ge₀.₂₅, with the one at its top, and the neutral one of a bare O vacancy. None under −4 was tried, and those over +4 only for some impurities and added protons. The defect's own images are removed by that model too, with static permittivities, and its cell is lined up with the clean stack at the far atoms. Each binding energy is calculated as a difference from the same line in a gas, and put on an absolute scale by the measured O 1s at 539.9 eV in H₂O (as given in Huang, J. Chem. Theory Comput., 20, 7990, 2024). A shift uses no measured value. The valence edge of Si₀.₇₅Ge₀.₂₅ is its bulk's, at the layer's middle in the clean stack, in each functional's own bands, and a crystal's includes spin–orbit coupling. Its distance from this cell's last filled level is our DFT code's, with r²SCAN's for PBEsol. A measurement from the Fermi level is higher by that level's height over the edge. Against measurements, this study's HSE06 values (r²SCAN's at metals) were off on average by 0.32 eV (28.4%) in 55 shifts of atoms at interfaces or defects (with the right sign in 50 of the 51 of 0.3 eV or more), 0.33 eV (12.1%) in 16 shifts between layers (with the right sign in 16 of the 16 of 0.3 eV or more) and 0.42 eV (42% of a typical shift of 1 eV) in 38 lines counted from another element's or from a metal's Fermi level. Our marks are 25% with nine right signs in ten for each of the first two groups, and 0.5 eV for the third. By those, the first misses. Without GeO₂'s values, whose miss led us to change Ge's PAW file, the first group was 0.29 eV (26.6%) off, and the first misses. 49 more measured values have no calculated one. A measured peak's assignment to a bonding is itself often inferred, and some were measured on another shell, as Ga's and Ge's 3d. Of the shifts in the first two groups, O's 12 were 0.50 eV (32.1%) off. As a test of the frozen core, HSE06's shifts between gas molecules were set against all-electron ΔSCF in PySCF: O 1s was, on average over 15 shifts, 0.02 eV (1%) off. Each value is one atom's, in one small model, and atoms of one bonding differ by a few tenths of an eV in a glass. The core is frozen but for the hole."], "members": [{"member": "a dangling bond on Si, backed by three Si (built at H110), 0.8 Å into the Si₀.₇₅Ge₀.₂₅ from interface 2: O185, 3.4 Å from the defect's centre, with bonds to two Si", "HSE06": 0.0, "r²SCAN": -0.01, "PBEsol": -0.03}, {"member": "a dangling bond on Si, backed by two Si and one Ge (a centre of the Pb family) (built at H106), 0.9 Å into the Si₀.₇₅Ge₀.₂₅ from interface 1: O174, 3.1 Å from the defect's centre, with bonds to two Si", "HSE06": -0.02, "r²SCAN": -0.04}, {"member": "a dangling bond on Si, backed by two Si and one Ge (a model of the Pb1 centre) (built at H109), 1.0 Å into the Si₀.₇₅Ge₀.₂₅ from interface 1: O197, 3.2 Å from the defect's centre, with bonds to two Si", "HSE06": -0.04, "r²SCAN": -0.06, "PBEsol": -0.08}, {"member": "a dangling bond on Si, backed by two Si and one O (built at H111), 0.8 Å into the Si₀.₇₅Ge₀.₂₅ from interface 2: O154, 1.6 Å from the defect's centre, with bonds to two Si", "HSE06": -0.04, "r²SCAN": -0.03, "PBEsol": -0.03}], "agreement": {"margin": 0.1, "all methods": {"on_each_member's_sign": {"agree": 0, "disagree": 0, "too_close_to_tell": 4}, "on_each_pair's_order": {"agree": 0, "disagree": 0, "too_close_to_tell": 6}}, "r²SCAN against HSE06": {"on_each_member's_sign": {"agree": 0, "disagree": 0, "too_close_to_tell": 4}, "on_each_pair's_order": {"agree": 0, "disagree": 0, "too_close_to_tell": 6}, "mean_difference": -0.01, "mean_absolute_difference_as_percent_of_the_mean_size": null, "mean_absolute_difference_in_changes_between_members_as_percent_of_their_mean_size": null}, "PBEsol against HSE06": {"on_each_member's_sign": {"agree": 0, "disagree": 0, "too_close_to_tell": 3}, "on_each_pair's_order": {"agree": 0, "disagree": 0, "too_close_to_tell": 3}, "mean_difference": -0.02, "mean_absolute_difference_as_percent_of_the_mean_size": null, "mean_absolute_difference_in_changes_between_members_as_percent_of_their_mean_size": null}}}]}